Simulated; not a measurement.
{"formula": "Rh3CuIn2", "space_group": "P4/mmm", "property": "optical response and colour of a metal", "method": {"name": "r²SCAN", "program": "dft", "known_error": "In our tests on 21 metals, its reflectance near 633 nm missed the measured one by 4 percentage points in the median, but by 19 to 28 in copper, TiN and AuAl₂, and in an earlier test by 38 in VN."}, "notes": ["The spectrum is that of independent particles, without local fields or spin–orbit coupling. The free electrons' damping isn't calculated, but taken as 0.1 eV. The transitions between bands are smeared by 0.1 eV, and their lifetimes, which would smooth peaks and dips, are left out.", "A reflectance is a flat surface's at normal incidence, and the colour is that of its mirror reflection in daylight. They and ε are means over polarisations. The film is free-standing and has that mean ε, and the sunlight is AM1.5G. The sphere is far smaller than the wavelength, and a value for a range is a mean over photon energy.", "The lowest plasmon is taken as the first energy at which ε₁ rises through zero with an ε₂ under 2, or under 5 if that zero is sharp. The strongest peak of energy loss can lie far higher. Over 8 eV ε₁ often grazes zero, so the plasmon can be many eV wide, and another zero could have counted. Its energy hasn't been tested against measurement."], "structure": {"cell": {"a": 3.157, "c": 9.139}, "sites": [["Rh", "1a", 0, 0, 0], ["Rh", "2g", 0, 0, 0.3506], ["Cu", "1d", 0.5, 0.5, 0.5], ["In", "2h", 0.5, 0.5, 0.1805]], "relaxed_in": "r²SCAN", "starting_structure": "a calculated one from the Alexandria database"}, "values": {"unscreened_plasma_energy_of_free_electrons_eV": 4.57, "least_unscreened_plasma_energy_over_polarisations_eV": 3.94, "polarisation_of_plasmon_and_onset": "across c", "lowest_plasmon_eV": 12.64, "interband_onset_eV": null, "reflectance_percent": {"450 nm": 52, "550 nm": 56, "633 nm": 56, "650 nm": 56}, "permittivity_at_633_nm": {"ε1": -1.5, "ε2": 21}, "interband_ε2": {"0.5 eV": 54, "0.75 eV": 39, "1 eV": 24, "1.25 eV": 22, "1.5 eV": 23, "2 eV": 20, "3 eV": 11, "5 eV": 6.0}, "plasmonic_quality_−ε1/ε2_at_633_nm": 0.07, "colour_CIELAB": {"L*": 79, "a*": -1, "b*": 3, "C*": 3}, "sunlight_absorbed_by_an_opaque_piece_percent": 41, "daylight_through_a_10_nm_film_percent": 24, "width_of_hyperbolic_range_eV": 0.0, "absorption_of_a_small_sphere_in_water_um2_per_um3": {"400 to 700 nm": 18, "700 to 1350 nm": 5.9}, "mean_interband_ε2_from_800_to_2500_nm": 31}, "ground_state": {"method": "r²SCAN", "program": "dft", "energy_above_hull_meV_per_atom": 36, "magnetic_order": "none"}, "notes_on_the_results": {"notes": ["The free electrons' plasma energy is 4.57 eV (4.9 across c and 3.9 along c). The plasmon is given for light polarised across c, where the crystal conducts best. That polarisation's ε₁ first rises through zero at 1.36 eV, but with an ε₂ of 24 that is too damped to count as a plasmon. The lowest zero that is sharp, or has little loss, is the plasmon at 12.64 eV.", "Up to 8 eV, the mean ε₂ of the transitions between bands has a local peak of 7.8 at 6.9 eV. For light polarised across c, the ε₂ of the transitions between bands is already over 1 at 0.3 eV, the lowest energy that is looked at, so no onset is given. A clear window, in which it stays under 1 just above the plasmon, is looked for only where the plasmon lies under 5 eV.", "At 633 nm, by axis, ε is −2.5 + 20i across c and 0.40 + 21i along c.", "Between 0.5 and 5 eV, a small sphere of it in water absorbs with its most prominent peak at 3.92 eV, where its cross-section for each volume is 55 μm² per μm³ and ε is −1.3 + 6.8i for the polarisation that absorbs most. The sphere's plasmon needs ε₁ near −3.5 and a small ε₂.", "From 3.98 eV to 4.34 eV, ε₁ is negative for one polarisation and positive for another, and that is the widest of several such stretches. But to count as hyperbolic it has to be larger in size than ε₂ in both, and no such range is 0.05 eV wide. Within that stretch it comes nearest at 4.11 eV, where ε is 0.58 + 5.6i across c and −0.66 + 6.2i along c."]}, "run_times": {"this_property": ["r²SCAN single point with independent-particle optics (6 atoms, 726 k-points, 363-point k-mesh for the optics, 93 bands, k·p interpolation between the k-points): 53 s on 4 vCPUs (AMD EPYC)."]}}